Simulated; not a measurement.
{"defect": "interstitial H", "place": "8.9 Å from the electrode's outer plane at interface 1, in the amorphous HfO₂", "stack": "amorphous HfO₂ between Pt(111) electrodes", "series": ["Interstitial H, in a stack of amorphous HfO₂ between Pt(111) electrodes, by its depth", "Interstitials in the middle of the oxide, in a stack of amorphous HfO₂ between Pt(111) electrodes, by the element", "Interstitial H in the middle of the oxide, for amorphous HfO₂ between electrodes, by the electrode"], "model": "The clean cell has 213 atoms and an area of 101 Å², with sides of 10.0 and 10.0 Å. It repeats the electrode and the oxide with no vacuum, so it's a shorted capacitor with two interfaces, whose outer planes of metal are 19.1 Å apart. The electrode is 5 atomic planes of fcc Pt(111). It has r²SCAN's lattice. The oxide has its exact formula, with no further oxygen for the electrode. So thin a glass lies partly in layers along the electrodes. The learned potential PET-MAD melted the oxide and cooled it over 19 ps to its bulk's density, with springs that kept the electrode whole and the layers from mixing. r²SCAN took the lowest of 3 such stacks, tried 28 local disturbances on it (none of the last round lowered it by over 0.06 eV), and relaxed its atoms and period. It is one model, and a real interface has many structures. A barrier comes from a straight line through the oxide's inner potentials, extended towards the metal, though in a glass they can bend. ", "method": "Plane-wave PAW DFT, with waves that fade out about a cutoff of 510 eV and end at 561, a shifted 2×2×1 k-mesh and 0.2 eV of Gaussian smearing, extrapolated to none. The meta-GGA r²SCAN and the screened hybrid HSE06 each relaxed all the atoms, and the meta-GGA LAK is a single point on r²SCAN's structures. Each functional's last run had a search for lower electronic states, and a free spin unless a note says otherwise. A hybrid gives the oxide the widest gap of these, and is the least suited to the metal. The learned potential PET-MAD relaxed 28 starts at this site. r²SCAN relaxed 3 of the resulting forms, and then the lowest with its ions moved as for a higher and a lower charge. HSE06 began from r²SCAN's lowest, from any near rival of another charge, and with those moves if a level lay near the Fermi level. Before r²SCAN's lowest form was chosen, another learned potential relaxed 64 distortions of the best so far, and r²SCAN relaxed 3 of the new forms that it gave. The lattice is the clean stack's. Every formation energy includes r²SCAN's step to a 4×4×1 mesh, which is −0.01 eV. The oxide's band edges are its bulk's in the same functional, lined up by the potential at its inner atoms. A glass's lie in the tails of its bands. The cell is neutral, so any charge on the defect comes from the electrodes, whose Fermi level sets it. Every value is for this cell's 9.9 × 10¹³ defects per cm², with no correction to a lone defect. Inside the oxide that density favours smaller charges, lowers a positive defect's levels and raises a negative one's. No value has vibrations or temperature.", "known_errors": "Against 10 measured barriers for electrons, in stacks with stoichiometric interfaces, HSE06 was 1.34 eV off on average (42% of their size), mostly too low. That failed our check, as it did no better between like cases than predicting no change. Against 8 measured barriers for electrons, in stacks with oxidised interfaces, HSE06 was 0.80 eV off on average (25% of their size), mostly too low. That failed our check, as it did no better between like cases than predicting no change. A defect's shift of the barrier had the measured sign in 9 of 9 cases in HSE06, as a median over sites, though 7 of those medians were under 0.1 eV. No formation energy or size of a shift was checked. Where this model's barriers differ from a real gate's, a defect inside the oxide can take another charge there, and its energy differs by about its charge times that. In r²SCAN, doubling the cell's area (at one k-point) lowered the formation energies of charged defects inside the oxide by 0.07 to 0.21 eV in HfO₂ (four cases, averaging 3.5% of their mean size) and by 0.4 to 0.5 eV in SiO₂ (three, 23%). It moved two in amorphous Al₂O₃ by −0.1 and +0.7 eV, the second of which had rebuilt the small cell's glass, and two at an interface by up to 0.06 eV. A harder search, from other random starts, agreed within 0.02 eV in 22 of 23 sampled cases, and lowered one O vacancy in a glass by 1.4 eV (23%). Both used only PET-MAD. Further starts from another learned potential lowered 5 of 50 cases by over 0.1 eV, by a median of 0.4 eV (19%) and up to 4.8, and the method says whether this case had those. No search annealed, so a lower form can still be missed, above all in a glass.", "notes": ["In HSE06 and r²SCAN the bonding also changed over 5 Å from the defect (Hf151–O157, O162–Hf198, Pt9–O162 and Hf141–O157), which is particular to this model, and the bands' shifts include that dipole. Atoms there moved by up to 0.9 Å, so in another cell the energy could differ by half an eV or more.", "With a free spin HSE06 makes a false magnet of this electrode (0.46 μB on its average atom), so its values here have no spin.", "With a free spin LAK makes a false magnet of this electrode (0.43 μB on its average atom), so its values here have no spin.", "Only places within 3 to 4 Å of one void were tried, and in a glass a search from 1 Å away has ended half an eV apart."], "conventions": "A formation energy exchanges atoms with H₂ molecules. Edges and peaks count from the Fermi level, and the near atoms' places from the defect, with z rising through the oxide from interface 1 to 2. The barrier runs from the Fermi level to the oxide's conduction edge, and HSE06's is for its own relaxed stack. The bands' shift fades towards a far electrode because the two are shorted. A peak is one in the density of Kohn–Sham states on the oxide's atoms near the defect, between −5 and +2.8 eV, and isn't a charge transition level. An orbital of both spins that lay wholly on those atoms would count as two states. The defect's charge state counts from the clean site, and is inferred from the count of electrons, the spin and the electrode's gain of Bader electrons, where those agree. Other charge states are given if they were found within 0.7 eV in r²SCAN, or 0.35 in HSE06. The electrode's gain is a tenth to four fifths of the charge, since the oxide's polarisation offsets part of it, and its outer layer can take part.", "formation_energy_eV": {"HSE06": -0.8, "LAK": -0.61, "r²SCAN": -0.69}, "inferred_charge_state": {"HSE06": "+1", "LAK": "+1", "r²SCAN": "+1"}, "electron_barrier_of_the_clean_interface_eV": {"HSE06": 3.11, "LAK": 2.77, "r²SCAN": 2.7}, "agreement_of_the_functionals": {"formation_energy": "the same sign in all, with a spread of 0.19 eV, or 27% of its mean size"}, "relaxed_structure": {"HSE06": {"bonds_angstrom": {"H214": {"O167": 0.97}}, "new_bonds_between_host_atoms_angstrom": {"Hf151–O157": 2.57, "O162–Hf198": 2.49}, "broken_bonds_angstrom": {"Pt9–O162": 3.07, "Hf141–O157": 3.63, "Hf151–O172": 2.98}, "largest_move_of_a_host_atom_angstrom": {"within 5 Å": 0.36, "beyond": 0.86}, "near_atoms_angstrom": {"H214": [0.0, 0.0, 0.0], "O167": [0.18, -0.88, -0.36], "O108": [0.29, 1.66, 1.35], "O170": [-2.25, -0.02, 0.79], "O207": [2.52, 0.25, 0.51], "Hf190": [1.63, -1.69, 1.34], "O78": [0.2, 0.94, -2.54], "Hf152": [-1.93, -1.84, -0.72], "Hf205": [0.78, -0.86, -2.51], "Hf100": [1.77, 2.25, -0.1], "O171": [0.25, -0.89, 2.76], "Hf196": [-1.37, 1.11, 2.32], "O202": [-2.39, -0.2, -1.78], "O187": [-1.69, -2.48, 1.14], "O92": [-0.26, -2.71, -1.91], "O149": [0.53, 3.19, -1.34], "O123": [2.68, -0.4, -2.28]}}, "r²SCAN": {"bonds_angstrom": {"H214": {"O167": 0.97}}, "new_bonds_between_host_atoms_angstrom": {"O113–Hf205": 2.63, "Hf151–O157": 2.67, "O162–Hf198": 2.57}, "broken_bonds_angstrom": {"Pt9–O162": 3.03, "Hf141–O157": 3.54, "Hf151–O172": 2.94}, "largest_move_of_a_host_atom_angstrom": {"within 5 Å": 0.36, "beyond": 0.83}}}, "other_minima_without_the_electronic_search": {"HSE06": [{"eV_higher": 0.07, "bonded_to": "one Hf and one O"}, {"eV_higher": 0.29, "bonded_to": "one O"}], "r²SCAN": [{"eV_higher": 0.13, "bonded_to": "one Hf and one O"}, {"eV_higher": 0.27, "bonded_to": "one O"}, {"eV_higher": 0.34, "bonded_to": "one O"}, {"eV_higher": 0.41, "bonded_to": "one O"}, {"eV_higher": 0.92, "bonded_to": "one Hf and one O"}]}, "electrons": {"HSE06": {"oxide_edges_nearest_the_defect_in_the_clean_stack_eV": {"valence": -2.36, "conduction": 3.19}, "those_edges_as_the_layer_of_defects_shifts_them_eV": {"valence": -2.42, "conduction": 3.13}, "peaks_that_it_adds_in_that_gap": "none found", "bader_electrons_gained_by_the_electrode": 0.46, "bader_charges": {"H214": 0.59, "O167": -1.33}, "their_changes_from_the_clean_stack": {"O167": 0.04}, "shift_of_the_oxide's_bands_eV_by_distance_from_that_interface": {"4 Å": -0.07, "6 Å": -0.07, "10 Å": -0.06, "13 Å": -0.02, "15 Å": 0.02}}, "LAK": {"oxide_edges_nearest_the_defect_in_the_clean_stack_eV": {"valence": -1.74, "conduction": 2.85}, "those_edges_as_the_layer_of_defects_shifts_them_eV": {"valence": -1.83, "conduction": 2.75}, "peaks_that_it_adds_in_that_gap": "none found", "bader_electrons_gained_by_the_electrode": 0.46, "bader_charges": {"H214": 0.58, "O167": -1.32}, "their_changes_from_the_clean_stack": {"O167": 0.05}, "shift_of_the_oxide's_bands_eV_by_distance_from_that_interface": {"4 Å": -0.07, "6 Å": -0.08, "10 Å": -0.1, "13 Å": -0.08, "15 Å": 0.01}}, "r²SCAN": {"oxide_edges_nearest_the_defect_in_the_clean_stack_eV": {"valence": -1.66, "conduction": 2.78}, "those_edges_as_the_layer_of_defects_shifts_them_eV": {"valence": -1.75, "conduction": 2.7}, "peaks_that_it_adds_in_that_gap": "none found", "bader_electrons_gained_by_the_electrode": 0.44, "bader_charges": {"H214": 0.58, "O167": -1.31}, "their_changes_from_the_clean_stack": {"O167": 0.03}, "spin_on_the_near_atoms_muB": 0.0, "shift_of_the_oxide's_bands_eV_by_distance_from_that_interface": {"4 Å": -0.06, "6 Å": -0.07, "10 Å": -0.09, "13 Å": -0.07, "15 Å": 0.01}}}, "run_times": ["search of the defect's forms with the learned potential PET-MAD (214 atoms): 317 s on 16 vCPUs (AMD EPYC).", "relaxation with r²SCAN, 2 runs (213 atoms): 173 to 553 s each on 16 vCPUs (AMD EPYC).", "single point with r²SCAN, 6 runs (213 to 214 atoms): 204 to 1,752 s each on 32 vCPUs (AMD EPYC, Intel Xeon).", "relaxation with r²SCAN, 8 runs (214 atoms): 305 to 596 s each on 32 vCPUs (AMD EPYC, Intel Xeon).", "relaxations with a learned potential, and not DFT (214 atoms): 11 s on one shared H100.", "single point with HSE06, 6 runs (213 to 214 atoms): 67 to 437 s each on one H200.", "relaxation with HSE06, 5 runs (213 to 214 atoms): 27 to 41 s each on one H200.", "single point with LAK (213 atoms): 2,250 s on 32 vCPUs (AMD EPYC).", "single point with LAK, 4 runs (213 to 214 atoms): 423 to 1,184 s each on 16 vCPUs (AMD EPYC, Intel Xeon)."]}